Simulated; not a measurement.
{"formula": "La2Pd4Pt2P", "space_group": "I4/mmm", "property": "orbital make-up of the electronic states", "method": {"name": "r²SCAN, with Löwdin's projections of the states", "program": "our DFT code", "known_error": "In our tests on 61 crystals, our DFT code and VASP agreed within 0.05 eV on a centre and 1 point on a share nine times in ten, but another choice of orbitals often changes a share by 10 to 60% of itself, and typically moves a centre by 0.1 eV, or by 0.3 for an early metal's d and 0.7 for a metal's p."}, "notes": ["Our DFT code projects the states on free atoms' orbitals, made orthogonal by Löwdin's method, and our own script averages over energy, so counts and shares are approximate.", "A shell's centre is the mean energy of the middle 80% of its filled states, over all its element's atoms, and its marks are the means around their 10% and 90% points. Its count includes its share of the bonds, so a formally empty shell has one too.", "Energies are from the Fermi level, and states are counted down to −12 eV, or −17 for La 5d and P 3p. A shell may have gaps between its marks, so its centre is a mean and needn't be a level. Weight in a distant band can pull a mark far out, and the centre too.", "Densities of states are of both spins, and are converged to about 5%, except beside narrow peaks and in dips. Those at the Fermi level are averaged over about 0.1 eV, so beside a steep edge they take in its tail.", "The rest of the states lies in shells that aren't named, such as most elements' outer s, or in no orbital, as between the atoms. Most metals' empty p shells aren't projected on, so their neighbours' counts and shares take in part of that weight.", "The d shell of La is wide enough to take in part of the neighbours' states, so its weight in the filled states and at the Fermi level can be too high.", "The f shell of La is empty in the free atom, so its count is mixed in from other states, and its weight in the filled states and at the Fermi level depends much on the projection.", "These states are calculated without spin–orbit coupling, which would split Pt 5d."], "structure": {"cell": {"a": 6.158, "c": 8.925}, "sites": [["La", "4d", 0, 0.5, 0.25], ["Pd", "8h", 0.272, 0.272, 0], ["Pt", "4e", 0, 0, 0.264], ["P", "2a", 0, 0, 0]], "relaxed_in": "r²SCAN", "starting_structure": "a calculated one from the Alexandria database"}, "values": {"filled_shells": {"La 5d": {"electrons_per_atom": 2.0, "centre_eV": -3.71, "lower_mark_eV": -5.7, "upper_mark_eV": -1.2}, "La 4f": {"electrons_per_atom": 0.2, "centre_eV": -3.05, "lower_mark_eV": -4.8, "upper_mark_eV": -0.7}, "Pd 4d": {"electrons_per_atom": 9.3, "centre_eV": -3.52, "lower_mark_eV": -5.1, "upper_mark_eV": -2.0}, "Pt 5d": {"electrons_per_atom": 8.9, "centre_eV": -3.7, "lower_mark_eV": -5.3, "upper_mark_eV": -2.0}, "P 3p": {"electrons_per_atom": 3.6, "centre_eV": -5.35, "lower_mark_eV": -7.2, "upper_mark_eV": -1.0}}, "states_at_the_fermi_level_per_eV_per_atom": 0.27, "mean_states_per_eV_per_atom_in_ranges_from_the_fermi_level": {"−1.5 to 0 eV": 0.28, "−0.3 to 0 eV": 0.27, "0 to 0.3 eV": 0.35, "0 to 1.5 eV": 0.64}, "shares_at_the_fermi_level_percent": {"La 5d": 26, "Pd 4d": 20, "Pt 5d": 12, "P 3p": 6, "La 4f": 3, "the rest": 33}, "states_at_the_fermi_level_per_eV_per_atom_of_its_element": {"La 5d": 0.31, "La 4f": 0.039, "Pd 4d": 0.12, "Pt 5d": 0.14, "P 3p": 0.16}}, "ground_state": {"method": "r²SCAN", "program": "our DFT code", "energy_above_hull_meV_per_atom": 50, "magnetic_order": "none"}, "notes_on_the_results": {"notes": ["Within 1.5 eV of the Fermi level the density of states, per eV and atom and averaged over about 0.1 eV, is highest (0.96) at +1.40 eV. Within 1.5 eV of the Fermi level it is lowest (0.14) at −1.25 eV."]}, "run_times": {"this_property": ["Our DFT code, r²SCAN single point with density of states (9 atoms, 8×8×8 k-mesh, 15×15×15 k-mesh for the density of states): 32 s on 16 vCPUs (AMD EPYC)."]}}